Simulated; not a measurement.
{"material": "amorphous Hf₄₆Zr₃₄Mg₁₂Sr₈ oxynitride with 6% N", "nominal_atomic_percent": {"Hf": 16.74, "Mg": 4.37, "N": 3.82, "O": 59.79, "Sr": 2.91, "Zr": 12.37}, "how_its_cells_were_made": "The learned potential PET-MAD-S 1.6 cooled 6 melts of about 102 atoms (starting temperature 4400 to 4500 K) at 97 to 300 K/ps, with its pressure corrected to DFT's, to 45% of their starting temperature, and then to 300 K in a few ps. VASP, in r²SCAN+rVV10 without spin, then relaxed each glass's atoms and volume at 0 K. Springs kept the hot anions from pairing. So fast a quench leaves more disorder than a real glass has, and the composition may really crystallise or unmix.", "cell": "Number 1 of 6. One cell's values scatter about the glass's.", "atoms_in_the_cell": {"Hf": 17, "Mg": 4, "N": 4, "O": 59, "Sr": 3, "Zr": 12}, "structure": {"method": "A learned potential's quench, last relaxed in r²SCAN+rVV10 by our DFT code.", "cubic_cell_side_angstrom": 11.016, "positions_angstrom": {"Hf": [[10.05, 4.27, 9.3], [1.83, 9.52, 0.68], [7.76, 1.32, 6.63], [8.45, 6.84, 4.06], [4.68, 7.98, 0.98], [2.09, 8.68, 6.22], [10.94, 0.32, 6.15], [6.97, 2.61, 1.35], [9.43, 1.09, 3.28], [1.9, 5.7, 8.18], [5.49, 0.07, 2.37], [10.24, 7.06, 6.76], [4.76, 4.98, 10.38], [6.61, 0.15, 10.1], [4.71, 8.05, 8.9], [10.39, 7.35, 10.7], [10.82, 9.01, 3.25]], "Mg": [[1.75, 6.75, 2.93], [2.71, 1.28, 5.08], [4.94, 2.28, 7.81], [7.07, 3.14, 9.5]], "N": [[3.96, 8.32, 5.32], [1.93, 0.27, 10.84], [6.52, 4.31, 0.33], [5.81, 6.99, 10.44]], "O": [[0.99, 0.15, 8.1], [9.21, 5.66, 10.61], [8.36, 3.97, 8.43], [2.94, 3.01, 4.0], [10.23, 7.54, 4.66], [3.78, 6.21, 8.69], [2.8, 5.8, 4.32], [10.41, 10.59, 4.38], [10.93, 9.16, 6.81], [0.01, 2.11, 2.58], [3.44, 3.66, 0.29], [1.97, 10.55, 5.45], [9.99, 10.61, 1.81], [6.6, 7.36, 4.8], [1.49, 8.31, 4.19], [5.49, 9.53, 3.63], [1.05, 2.02, 6.01], [5.38, 3.93, 8.77], [6.65, 1.39, 8.46], [5.72, 2.18, 2.93], [1.0, 6.35, 10.03], [8.51, 10.31, 10.14], [1.7, 4.03, 9.33], [9.34, 0.23, 7.5], [6.65, 2.87, 6.03], [8.68, 8.59, 3.03], [8.73, 5.63, 2.49], [8.61, 7.88, 0.48], [1.19, 5.05, 2.18], [5.98, 6.81, 2.2], [10.77, 5.39, 7.83], [0.17, 9.27, 10.33], [10.73, 2.42, 8.82], [5.58, 1.18, 0.53], [8.64, 6.2, 6.01], [3.46, 7.69, 2.62], [5.07, 10.18, 9.22], [1.48, 10.18, 2.54], [3.29, 1.59, 8.62], [2.98, 8.95, 7.98], [8.59, 2.86, 2.5], [10.83, 4.48, 4.31], [3.3, 8.69, 10.51], [4.18, 1.93, 6.1], [3.82, 0.55, 3.57], [0.41, 7.84, 1.53], [6.01, 8.01, 7.43], [2.22, 4.18, 6.88], [3.44, 6.21, 0.53], [5.3, 4.93, 4.81], [9.71, 7.82, 8.67], [6.29, 9.68, 0.81], [9.28, 1.56, 5.27], [6.8, 10.83, 5.92], [7.94, 1.84, 10.79], [1.3, 6.85, 6.61], [3.86, 9.93, 1.6], [7.59, 0.36, 2.49], [10.9, 3.76, 0.33]], "Sr": [[10.49, 1.3, 11.01], [2.62, 1.8, 1.76], [6.67, 5.3, 7.01]], "Zr": [[3.19, 9.59, 3.62], [2.89, 10.74, 9.16], [1.85, 4.87, 0.3], [5.91, 9.03, 5.66], [10.13, 9.8, 8.7], [5.08, 2.95, 4.68], [1.7, 4.26, 4.9], [10.32, 4.1, 2.4], [8.28, 9.65, 1.33], [4.69, 6.68, 4.01], [1.54, 2.43, 8.01], [7.38, 6.17, 0.69]]}}, "density": {"method": "The volume that VASP's r²SCAN+rVV10 gave after the learned potential's quench.", "known_error": "It was 4% from the measured density (root mean square) in 45 oxide glasses and dense films.", "g_per_cm3": 6.82}, "thermal_conductivity": {"method": "Calculated by the harmonic theory of Allen and Feldman, in r²SCAN+rVV10 without spin, by our plane-wave PAW DFT code. That relaxed the cell's atoms again at its volume, to 0.003 eV/Å, and found its force constants by perturbation theory, at 500 eV and Γ. They were interpolated to 4×4×4 wavevectors, with the long-ranged forces of the Born charges. A mode's diffusivity sums its couplings to the others by the heat flux, and we gave that sum's delta function a Gaussian's standard deviation of 1.1 meV, which is four spacings of the lower half of the modes. The modes have Bose–Einstein statistics, and the structure is frozen at every temperature. Anharmonicity, the long free paths of sound waves, any electrons' heat and a film's interfaces are left out.", "known_error": "It usually reads low, and it failed its check on films. For about 55 bulk oxide glasses at room temperature, it gave a median 0.8 of the measured value, and 0.65 to 1.1 for eight in ten. About a quarter of those were measured as diffusivities, which we multiplied by our own heat capacities. For 19 oxide and nitride films the median was 0.8 too, but that range was 0.5 to 1.6, and it predicted the changes between one laboratory's films no better than assuming none. In–Zn and In–Ga–Zn oxides read 0.45 to 0.75, and no oxide of Hf or Zr could be checked. Other temperatures are nearly unchecked, and the cold values can be much lower still, as Si₃N₄'s was at 100 K.", "at_300_k_w_per_m_k": 0.782, "along_x_y_and_z_at_300_k_w_per_m_k": [0.741, 0.828, 0.776], "by_temperature_w_per_m_k": {"100 K": 0.397, "150 K": 0.543, "200 K": 0.65, "250 K": 0.727, "300 K": 0.782, "400 K": 0.85, "500 K": 0.887, "600 K": 0.91}}, "dielectric_response": {"method": "Perturbation theory in r²SCAN+rVV10 by our DFT code, on a shifted 2×2×2 mesh, with the ions' part from the harmonic modes at Γ. One soft mode can dominate that part in a cell.", "known_error": "These weren't themselves checked against measurements. In 356 oxide cells both constants were a median 2% above those of a method in VASP, whose static constant erred by about 25% against measured oxides. That one was 1.6 to 1.8 times too high for five of nine films with much La or Zr, and only 0.4 to 0.6 of the four highest measured constants, those of Nb₂O₅, SrTa₂O₆, LaLuO₃ and a bismuth borate.", "electronic_dielectric_constant": 4.2, "static_dielectric_constant": 17.8, "mean_born_charges_e": {"Hf": 4.81, "Mg": 2.06, "N": -2.99, "O": -2.44, "Sr": 2.65, "Zr": 4.83}}, "notes_on_the_results": {"remarks": ["1 of the 6 melts showed Bragg peaks at first, and ended amorphous only when cooled again, faster."]}, "run_times": ["r²SCAN+rVV10 relaxation, perturbation theory with a field and Allen–Feldman sums in our DFT code (99 atoms): 725 s on 16 vCPUs (AMD EPYC)."]}